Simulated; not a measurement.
{"formula": "Mg2SiO4", "space_group": "Fd-3m", "property": "point defect", "of": {"defect": "Si on Mg's site"}, "method": {"name": "DD-RSH-CAM supercell at one k-point, with the atoms held where r²SCAN left them after a search in PBEsol, and corrected for its size", "program": "VASP 6.6.1, with our DFT code for the band gap and the permittivities, and pydefect 0.10.1 for the correction", "known_error": "This sort of defect wasn't checked systematically, but donors' levels deeper than 0.1 eV were 0.4 eV from measured ones on average, and anion vacancies' 0.2 eV."}, "notes": ["Only the nearest neighbours are listed, so longer bonds may be left out.", "In our tests on nine oxides of Zn, Cd or main-group metals, DD-RSH-CAM's gap was always wider than the measured one, by 0.7 eV on average. So this gap may be too wide, and levels may lie nearer one edge or both than is given.", "The remaining notes are on the crystal's structure and ground state.", "A real form can lie above another if it is made at high pressure or temperature. DFT can also misrank two forms, as r²SCAN puts rutile above anatase, and hcp Co above bcc.", "The gap in r²SCAN is typically 20 to 30% too narrow, by our tests."], "caution": "Some of these results are doubtful; see the notes after them.", "values": {"host_band_gap_eV": 9.18, "stable_charges": [2, 0, -1, -2], "transition_levels": [{"charges": "+2/0", "above_valence_band_eV": 6.39, "below_conduction_band_eV": 2.8}, {"charges": "0/-1", "above_valence_band_eV": 8.23, "below_conduction_band_eV": 0.95}, {"charges": "-1/-2", "above_valence_band_eV": 8.55, "below_conduction_band_eV": 0.63}]}, "structure": {"origin_choice": 2, "cell": {"a": 8.061}, "sites": [["Mg", "16c", 0, 0, 0], ["Si", "8b", 0.375, 0.375, 0.375], ["O", "32e", 0.2558, 0.2558, 0.2558]], "relaxed_in": "r²SCAN", "starting_structure": "a calculated one from the Materials Project"}, "ground_state": {"method": "r²SCAN", "program": "our DFT code", "energy_above_hull_meV_per_atom": 55, "magnetic_order": "none"}, "notes_on_the_results": {"notes": ["Charges from +2 to −2 were calculated, in a supercell of 84 atoms whose images lie 9.9 Å apart. There, at one mean-value k-point, away from Γ, VASP relaxed 17 defect structures with PBEsol, and then, with r²SCAN, the best at each charge that the defect held. A relaxation stops, often at its first step in the second functional, once it is predicted to gain under 4 meV more in the first or 8 meV in the second, and that gain is counted. One that runs out of steps may have up to 50 meV left. The size correction (after Kumagai and Oba) uses a static permittivity of 7.5.", "VASP then ran DD-RSH-CAM on five of the defect's structures and on the perfect cell, with the atoms held. Those are the states that were stable in r²SCAN or might become so, and the hybrid hasn't tested any other charge. The valence-band top is the perfect cell's highest level, moved by r²SCAN's step from its k-point to the true top, and the gap of 9.2 eV is DD-RSH-CAM's by our DFT code. DD-RSH-CAM's share of exact exchange falls from 100% at short range to 34% at long range, which is the inverse of the crystal's electronic permittivity, and is half way between at 0.3 Å.", "As the Fermi level rises through the gap, the defect's charge goes from +2 to 0, then −1, then −2. (+2/0) lies 6.39 eV above the valence-band top and 2.80 eV below the conduction-band bottom. It takes more than one electron at once (negative U), and there the charge +1 lies 0.53 eV higher. (0/−1) lies 8.23 eV above the valence-band top and 0.95 eV below the conduction-band bottom. (−1/−2) lies 8.55 eV above the valence-band top and 0.63 eV below the conduction-band bottom.", "Counting from the valence-band top, the study from r²SCAN's energies, in HSE06's gap of 7.0 eV, has (+2/0) at 5.12 eV; (0/−1) at 6.72 eV. That puts (+2/0) 1.87 eV and (0/−1) 0.27 eV below HSE06's conduction-band bottom.", "At a charge of +2, it has 6 O at 1.86 Å, where Mg had 6 O at 2.06 Å. At a charge of 0, it has 3 O at 1.73 to 1.85 Å, where Mg had 6 O at 2.06 Å (of which 3 O are now 2.57 to 2.64 Å away), and lies 0.5 Å off the site. At a charge of −1, with one unpaired electron and 31% of the atoms' spin on one Si, it has 3 O at 1.87 to 2.04 Å, where Mg had 6 O at 2.06 Å (of which 3 O are now 2.51 to 2.63 Å away), and lies 0.3 Å off the site. At a charge of −2, it has 6 O at 2.24 to 2.45 Å and 6 Mg at 2.66 to 2.72 Å, where Mg had 6 O at 2.06 Å and 6 Mg at 2.85 Å.", "At a charge of 0, DD-RSH-CAM leaves a force of 0.7 eV/Å, net of any in the perfect cell, on an atom, so that state might gain up to some tenths of an eV by relaxing.", "The remaining notes are on the crystal's structure and ground state.", "The crystal lies 55 meV per atom above another structure of this formula, a measured one (COD 9014297) in space group Pnma."]}, "run_times": {"this_property": ["Our DFT code, r²SCAN DFPT permittivity and Born charges with their ground state (14 atoms, 4×4×4 k-mesh, further k-points of its own for the field's response): 17 s on 4 vCPUs (Intel Xeon Platinum 8175M).", "Our DFT code, RPA@r²SCAN dielectric matrix at one q-point with its ground state (14 atoms, 4 k-points, 1,176 empty bands, 150 eV screening cutoff): 8 s on 16 vCPUs (AMD EPYC).", "Our DFT code, DD-RSH-CAM single point (14 atoms, 4×4×4 k-mesh): 12 s on 16 vCPUs (AMD EPYC).", "Our DFT code, DD-RSH-CAM's screened stand-in single point with band energies (14 atoms, 4×4×4 k-mesh, bands at 1 k-point): 18 s on 16 vCPUs (AMD EPYC).", "Our DFT code, r²SCAN single point (14 atoms, 4×4×4 k-mesh): 2 s on 4 vCPUs (AMD EPYC 9R45).", "Our DFT code, HSE06 single point with band energies (14 atoms, 4×4×4 k-mesh, bands at 1 k-point): 18 s on 16 vCPUs (AMD EPYC).", "Our DFT code, r²SCAN single point with band energies (14 atoms, 5×5×5 k-mesh, bands at 4 k-points): 6 s on 4 vCPUs (AMD EPYC).", "Our DFT code, r²SCAN DFPT Γ-point phonons, permittivity and Born charges with their ground state (14 atoms, 4×4×4 k-mesh, further k-points of its own for the field's response): 22 s on 4 vCPUs (AMD EPYC 9R45).", "pydefect, finite-size charge corrections, 21 runs: 2 to 3 s each on 4 vCPUs (AMD EPYC), summing to 48 s.", "Its runs, timed or not, include those on the perfect crystal, and the semilocal search for the defect's structures."]}}